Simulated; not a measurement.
{"formula": "BaTiSi3O9", "space_group": "P-6c2", "property": "the thermal expansion, the Grüneisen parameter, and the volume and bulk modulus when warm", "method": {"name": "quasi-harmonic phonons, starting from the crystal as relaxed in r²SCAN", "program": "The DFT code; the learned potential PET-OMAD; the learned potential PET-MAD; the learned potential PET-OMat", "settings": {"functional": "PBEsol", "axes": false}, "run_in": "PBEsol", "by_quantity": ["bulk modulus: PBEsol, Reuss's bound at 300 K, on the crystal relaxed again in that", "Grüneisen parameter: PBEsol, quasi-harmonic to first order, at 300 K, on the crystal relaxed again in that", "heat capacity: PBEsol, quasi-harmonic to first order, at constant pressure, with the electrons' part, if any, at 300 K, on the crystal relaxed again in that", "linear thermal expansion: PBEsol, quasi-harmonic to first order, at 300 K, on the crystal relaxed again in that; a mean over directions", "mean linear thermal expansion: PBEsol, quasi-harmonic to first order, on the crystal relaxed again in that; a mean over directions"], "in_general": "Phonons at a few wavevectors are calculated with the crystal pulled and pushed, after relaxing it in the chosen functional. Grüneisen's relation gives the expansion, at the volume of 0 K. Further anharmonicity and magnetic disorder are left out. For 50 simple crystals at 300 K, PBEsol and r²SCAN were typically 5–10% off measurement, and one time in ten a quarter off (Adachi, 2009; Corruccini and Gniewek, 1961; others). The DFT code gives the forces and stresses. Our own scripts take the compliance and the phonons by finite differences, and sum over the modes. Learned potentials, on structures that they relaxed, usually guide the choice of wavevectors and swelling.", "caveats": ["Learned potentials only chose its wavevectors and screened its stability.", "This first-order formula was chosen here over the full quasi-harmonic one because it matched measured expansions better, and this crystal may have been among those compared."]}, "caution": "Some of these results are doubtful; see the notes after them.", "values": {"mean_linear_thermal_expansion_at_300_K_by_PBEsol_in_10⁻⁶/K": 3.9, "mean_linear_thermal_expansion_from_300_to_1000_K_by_PBEsol_in_10⁻⁶/K": 5.2, "mean_Grüneisen_parameter_at_300_K_by_PBEsol": 0.63, "thermal_pressure_coefficient_at_300_K_by_PBEsol_in_MPa/K": 1.3, "Reuss_bulk_modulus_at_300_K_by_PBEsol_in_GPa": "111.3 (and 115.2 at 0 K without vibrations)", "heat_capacity_at_constant_pressure_at_300_K_by_PBEsol_in_J/(K·mol_of_atoms)": 16.8, "volume_at_300_K_with_vibrations_by_PBEsol_in_Å³_per_atom": "13.46 (and 13.35 without them)", "mean_linear_thermal_expansion_at_300_K_in_the_full_quasi-harmonic_approximation_by_PBEsol_in_10⁻⁶/K": 3.9, "share_of_the_positive_part_of_the_expansion_at_300_K_that_modes_with_a_negative_Grüneisen_parameter_cancel_by_PBEsol_in_%": 15}, "structure": {"cell": {"a": 6.653, "c": 9.797}, "sites": [["Ba", "2a", 0, 0, 0], ["Ti", "2c", "1/3", "2/3", 0], ["Si", "6k", 0.448, 0.0443, 0.25], ["O", "6k", 0.4123, 0.2722, 0.25], ["O", "12l", 0.0969, 0.4211, 0.1131]], "relaxed_in": "r²SCAN", "starting_structure": "a measured one from the Crystallography Open Database"}, "notes_on_the_results": {"notes": ["Thermal expansion, quasi-harmonic to first order, in the DFT code with PBEsol, after relaxing the crystal again in that method, to 13.35 Å³ per atom. The phonons are frozen waves at 2 special wavevectors, in supercells of up to 112 atoms, with the crystal pulled and pushed by up to 0.8%. As a check, a set that samples the zone more coarsely (one special wavevector, in a supercell of 56 atoms) gives a mean coefficient of 3.9 × 10⁻⁶/K and a mean Grüneisen parameter of 0.64. Both sets were chosen by the learned potentials PET-OMAD and PET-MAD, which give 4.4 and 3.4 × 10⁻⁶/K for the mean coefficient, on structures that the potentials relaxed and DFT didn't.", "At 300 K the mean linear coefficient is 3.9 × 10⁻⁶/K. The mean coefficient is 1.6 at 100 K, 2.9 at 200 K, 4.5 at 400 K, 4.9 at 500 K, 5.4 at 700 K, 5.7 at 1000 K and 5.8 at 1300 K, and averages 5.2 from 300 to 1000 K. The modes and the stiffness are kept as at 0 K, so a real crystal's coefficient usually rises further when hot.", "At 300 K the coefficient is the mean Grüneisen parameter, 0.63, times the heat capacity, 2.07 J/(K cm³), over three times the bulk modulus, 112.2 GPa by Reuss's bound, all at the volume that zero-point motion gives at 0 K. The first two multiply to the thermal pressure coefficient, by which the pressure rises at fixed volume: 1.30 MPa/K. The full quasi-harmonic approximation, which lets the crystal soften as it swells and here, as a simplification, takes each frequency as a straight line in the strain, gives 3.9 × 10⁻⁶/K, and in insulators tends to overshoot.", "The lowest third of the modes, at 153 cm⁻¹ on average and with 55% of their kinetic energy on O, have a Grüneisen parameter of 0.65, and add 1.9 × 10⁻⁶/K to the mean coefficient. For the middle third (393 cm⁻¹, 73% on O) those are 0.56 and 1.3, and for the highest (842 cm⁻¹, 65% on O) 0.74 and 0.7. In the coarser set of wavevectors the parameters differ from these by up to 0.05, and the frequencies by up to 1%. Modes with a negative Grüneisen parameter cancel 15% of what the rest adds. In the coarser set that share is 10%.", "Zero-point motion changes the static crystal's volume by +0.64%, and warming to 300 K by a further +0.19%, which makes 13.46 Å³ per atom. That takes the bulk modulus from the static crystal's 115.2 GPa to 111.3. The heat capacity at 300 K is 16.7 J/(K·mol of atoms) at constant volume, and 16.8 at constant pressure.", "The calculated modes' frequencies follow, in cm⁻¹ at the volume of 0 K, with each one's Grüneisen parameter under an even pressure in brackets. At q = (0, 0, 1/4), which stands for 25.0% of the zone: 2 × 33 (0.58), 53 (2.08), 65 (1.00), 2 × 69 (3.59), 86 (2.18), 2 × 101 (4.08), 2 × 127 (0.48), 2 × 141 (0.78), 2 × 150 (−0.27), 160 (−1.17), 169 (0.34), 188 (0.79), 2 × 194 (0.23), 2 × 212 (−0.02), 2 × 221 (0.51), 247 (0.97), 2 × 249 (0.27), 250 (0.28), 2 × 281 (0.04), 307 (−0.48), 2 × 321 (0.25), 323 (−0.50), 2 × 352 (0.72), 2 × 354 (0.62), 355 (0.51), 363 (0.92), 2 × 374 (0.74), 2 × 376 (0.45), 398 (1.08), 401 (0.38), 2 × 422 (0.78), 2 × 447 (0.93), 473 (0.60), 2 × 493 (0.89), 501 (0.71), 2 × 515 (1.04), 543 (0.30), 543 (0.28), 554 (0.83), 569 (0.76), 618 (0.66), 631 (0.64), 2 × 725 (0.66), 2 × 728 (0.69), 2 × 889 (0.82), 2 × 898 (0.87), 2 × 916 (0.97), 2 × 924 (1.00), 943 (0.83), 946 (0.86), 987 (0.76), 2 × 995 (0.64), 2 × 998 (0.65), 1014 (0.74), 1078 (0.76), 1097 (0.76). At q = (1/2, 0, 1/4), which stands for 75.0% of the zone: 38 (−4.93), 59 (1.83), 60 (0.35), 68 (2.07), 78 (2.74), 87 (2.53), 89 (1.32), 110 (1.33), 111 (−1.97), 113 (2.15), 128 (−1.04), 142 (0.51), 151 (0.40), 159 (0.62), 163 (1.14), 169 (0.87), 171 (1.12), 186 (0.16), 188 (0.49), 189 (0.26), 193 (0.50), 213 (0.43), 219 (0.38), 227 (0.15), 238 (0.21), 240 (0.60), 253 (0.31), 261 (0.32), 261 (0.43), 262 (0.11), 286 (0.21), 289 (0.21), 299 (0.13), 305 (0.18), 337 (0.23), 344 (0.89), 346 (0.62), 353 (0.49), 361 (1.03), 364 (0.83), 366 (0.59), 373 (0.44), 381 (0.63), 384 (0.72), 403 (0.68), 426 (0.28), 448 (0.99), 450 (0.44), 466 (0.64), 467 (1.26), 485 (0.58), 486 (0.54), 504 (0.80), 516 (0.86), 527 (1.02), 528 (0.29), 533 (0.33), 537 (0.80), 538 (0.83), 561 (0.89), 617 (0.76), 618 (0.79), 710 (0.61), 718 (0.64), 730 (0.67), 745 (0.65), 873 (0.84), 885 (0.92), 889 (0.84), 896 (0.88), 2 × 917 (0.96), 924 (0.99), 930 (0.98), 2 × 944 (0.84), 977 (0.74), 984 (0.78), 997 (0.74), 1004 (0.64), 1009 (0.68), 1013 (0.66), 1064 (0.61), 1070 (0.75). Here q is in the reciprocal axes of the conventional cell.", "In DFT the crystal is stable at the wavevectors that were calculated, near the volume that zero-point motion gives it, and hasn't been tested elsewhere. It is stable throughout the zone in the learned potentials PET-OMAD, PET-MAD and PET-OMat, on structures that the potentials relaxed and DFT didn't. Left out are defects, melting and other changes of phase, and any anharmonicity beyond the modes' shift with strain."]}, "run_times": {"this_calculation": ["PBEsol single point, 24 runs (28 atoms): from 10 s (48 k-points) to 25 s (100 k-points) on 4 vCPUs (AMD EPYC), summing to 6.2 min.", "PBEsol single point, 98 runs: from 13 s (56 atoms, 24 k-points) to 1.8 min (112 atoms, 12 k-points) on 16 vCPUs, summing to 50 min.", "PBEsol relaxation (28 atoms, 48 k-points, 5 steps): 14 s on 4 vCPUs (AMD EPYC).", "The learned potential PET-OMAD, relaxation, and quasi-harmonic phonons in supercells (28-atom unit cell): 2.8 min on 4 vCPUs (AMD EPYC).", "The learned potential PET-MAD, relaxation, and quasi-harmonic phonons in supercells (28-atom unit cell): 3.7 min on 4 vCPUs (AMD EPYC).", "The learned potential PET-OMat, relaxation, and quasi-harmonic phonons in supercells (28-atom unit cell): 2.8 min on 4 vCPUs (AMD EPYC).", "Together these used 14 vCPU-hours."]}}